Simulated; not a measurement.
{"formula": "CaCl2", "space_group": "Pnnm", "property": "relaxed structure and ground state", "method": {"name": "PBE", "program": "VASP 6.6.1", "in_general": "The crystal is relaxed with density functional theory in VASP, a plane-wave PAW code, using PBE, a GGA functional, with spin. DFT starts from a learned potential's guess (PET-MAD or PET-OMat) where that lies near the starting structure, and from the starting structure too where the guess goes far. A few collinear magnetic orders are tried wherever a moment survives, and the relaxation keeps the starting symmetry unless such an order lowers it. All this is at 0 K, for perfectly ordered crystals, without zero-point energy, spin–orbit coupling, a Hubbard U or long-range dispersion forces. VASP gives the energies, forces and stresses, and our own optimiser moves the atoms and the cell, with the stress corrected for the finite cutoff."}, "structure": {"cell": {"a": 6.417, "b": 6.487, "c": 4.191}, "sites": [["Ca", "2a", 0, 0, 0], ["Cl", "4g", 0.2952, 0.312, 0]], "relaxed_in": "PBE", "starting_structure": "a measured one from the Crystallography Open Database", "before_relaxation": {"space_group": "Pnnm", "cell": {"a": 6.24, "b": 6.43, "c": 4.2}, "sites": [["Ca", "2a", 0, 0, 0], ["Cl", "4g", 0.275, 0.325, 0]]}}, "values": {"volume_Å3_per_atom": 29.07, "density_g_per_cm3": 2.11, "formation_energy_eV_per_atom": -2.441, "band_gap_eV": 5.34, "least_direct_gap_eV": 5.34, "magnetic_order": "none"}, "measured": ["Measured at an unlisted temperature: a = 6.240 Å, b = 6.430 Å and c = 4.200 Å (Zeitschrift für Kristallographie 90, 374, 1935; COD 1011280). Cells that old were often given in kX units, and so may be 0.2% too short. The relaxed volume is 3.5% larger. In the measured cell, the relaxed fractional coordinates put every atom within 0.16 Å of its measured place."], "notes_on_the_results": {"notes": ["Relaxed CaCl₂: space group Pnnm, 6 atoms in the primitive cell, 29.07 Å³ per atom, 2.11 g/cm³", "Neighbours: Ca has 6 Cl (4 at 2.76 and 2 at 2.77 Å) [CaCl₆ octahedron, angles 81 to 99°]. Cl has 3 Ca (2 at 2.76 and 1 at 2.77 Å).", "Formation energy: −2.441 eV per atom, from fcc Ca (space group Fm-3m) and Cl₂ molecules.", "Magnetism: no moments survive from a start with parallel spins.", "Band gap (PBE): 5.34 eV, direct, at Γ."]}, "run_times": {"this_calculation": ["VASP, PBE single point (6 atoms, 24 k-points, spin-polarised, light settings): 24 s on 16 vCPUs (AMD EPYC).", "The learned potential PET-OMat, finite-difference Hessian to precondition DFT's relaxation, 3 runs (6 atoms): 8 to 13 s each on 4 vCPUs (AMD EPYC), summing to 31 s.", "VASP, PBE relaxation, 3 runs (6 atoms): from 30 s (24 k-points, 3 steps) to 67 s (128 k-points, 3 steps) on 16 vCPUs, summing to 2.2 min.", "VASP, PBE single point with band energies (6 atoms, 54 k-points, bands at 107 k-points): 40 s on 16 vCPUs (AMD EPYC).", "Together these used 55 vCPU-minutes."]}}